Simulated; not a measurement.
{"formula": "Ag2ZnI4", "space_group": "Pmn2_1", "property": "dielectric response", "method": {"name": "r²SCAN perturbation theory for the field, and r²SCAN+rVV10 finite displacements for the vibrations, at 0 K", "program": "dft", "known_error": "In our tests against measurements, in r²SCAN, electronic permittivities under 5, in transition metals' compounds, were typically 10% off (4 crystals), and static ones under 20 were 4% off (85, mostly measured at room temperature)."}, "notes": ["The indices and the reflectance, at normal incidence, hold well below the gap and above the vibrations, and the polarisability is by Clausius and Mossotti's relation. A single permittivity is a mean over directions, and the single index and the reflectance follow from the mean electronic permittivity. The principal indices are listed lowest first, and the birefringence is their spread.", "Tensors have x along a and y in the plane of a and b, and a Born tensor is that of the atom at its site's listed position, with a row for each direction of the field. An element's sites are numbered in the structure's order.", "The listed frequencies are harmonic, at Γ and transverse, with each degenerate set given once. Stability away from Γ wasn't calculated.", "The static permittivity is for a cell that keeps its shape, so it leaves out any part from a piezoelectric strain.", "The values leave out spin–orbit coupling.", "The remaining notes are on the crystal's structure and ground state.", "r²SCAN+rVV10 puts Cu's and Ag's filled d levels too high, so such a compound's gap is typically 1 to 2 eV too narrow, and can close.", "With spin–orbit coupling a gap in r²SCAN+rVV10 is usually too narrow, so it needn't be nearer the real one than the gap without."], "structure": {"cell": {"a": 8.817, "b": 7.617, "c": 7.245}, "sites": [["Ag", "4b", 0.2451, 0.1829, 0], ["Zn", "2a", 0, 0.6758, 0.0072], ["I", "2a", 0, 0.3639, 0.1619], ["I", "2a", 0, 0.6407, 0.6486], ["I", "4b", 0.2525, 0.8264, 0.1117]], "relaxed_in": "r²SCAN+rVV10", "starting_structure": "a calculated one from the Materials Project"}, "values": {"static_permittivity": 6.21, "electronic_permittivity": 4.5, "ionic_permittivity": 1.71, "refractive_index": 2.12, "principal_refractive_indices": [2.094, 2.124, 2.145], "birefringence": 0.051, "reflectance_below_the_gap": 0.129, "electronic_polarisability_Å3_per_formula_unit": 31.3, "static_permittivity_tensor": [[6.02, 0, 0], [0, 6.27, 0], [0, 0, 6.34]], "electronic_permittivity_tensor": [[4.38, 0, 0], [0, 4.51, 0], [0, 0, 4.6]], "born_charges_e": [{"site": "Ag", "mean": 1.15, "tensor": [[1.12, 0.03, -0.09], [-0.11, 1.14, 0.06], [0.07, 0, 1.19]]}, {"site": "Zn", "mean": 2.05, "tensor": [[1.99, 0, 0], [0, 2.05, -0.17], [0, 0.25, 2.12]]}, {"site": "I1", "mean": -1.12, "tensor": [[-1.05, 0, 0], [0, -1.61, 0.18], [0, 0.1, -0.68]]}, {"site": "I2", "mean": -1.09, "tensor": [[-1.11, 0, 0], [0, -0.57, 0.21], [0, 0.08, -1.6]]}, {"site": "I3", "mean": -1.07, "tensor": [[-1.03, -0.41, -0.26], [-0.43, -1.07, -0.01], [-0.34, 0.01, -1.1]]}], "infrared_active_frequencies_cm-1": [23, 32, 33, 34, 36, 39, 44, 52, 53, 56, 63, 80, 90, 102, 103, 106, 106, 106, 109, 109, 116, 119, 128, 131, 132, 162, 165, 173, 176, 178], "permittivity_that_each_adds": [0.03, 0.04, 0.1, 0.01, 0.0, 0.01, 0.01, 0.01, 0.05, 0.03, 0.0, 0.0, 0.17, 0.03, 0.0, 0.02, 0.02, 0.03, 0.21, 0.01, 0.23, 0.12, 0.0, 0.0, 0.0, 0.01, 0.19, 0.18, 0.16, 0.01], "other_optical_frequencies_cm-1": [22, 29, 32, 45, 86, 106, 115, 131, 181], "highest_polar_longitudinal_frequency_cm-1": 187}, "ground_state": {"method": "r²SCAN+rVV10", "program": "dft", "energy_above_hull_meV_per_atom": 7, "magnetic_order": "none"}, "notes_on_the_results": {"notes": ["Of the 1.71 that the ions add to the mean permittivity, 0.23 comes from the vibration at 116 cm⁻¹ (kinetic energy 62% I and 34% Ag), 0.21 from that at 109 cm⁻¹ (59% I and 38% Ag) and 0.19 from that at 165 cm⁻¹ (66% Zn and 33% I). The lowest vibration that adds 0.1 or more is at 33 cm⁻¹ (58% I and 40% Ag), and adds 0.10. The polar vibrations' mean frequency, weighted by what each adds and taken over inverse squares, is 82 cm⁻¹. That leaves out those under 33 cm⁻¹, which together add only 0.07.", "The lowest optical vibration's kinetic energy is 57% Ag and 43% I, and the highest one's 71% Zn and 29% I."]}, "run_times": {"this_property": ["r²SCAN+rVV10 finite-difference Γ-point phonons with their ground state (14 atoms, 36 k-points): 2.4 min on 16 vCPUs (AMD EPYC).", "r²SCAN DFPT permittivity and Born charges with their ground state (14 atoms, 36 k-points, further k-points of its own for the field's response): 55 s on 16 vCPUs (AMD EPYC).", "Together these used 52 vCPU-minutes."]}}